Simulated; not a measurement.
{"formula": "MgGa12Al6", "space_group": "R-3", "property": "orbital make-up of the electronic states", "method": {"name": "r²SCAN, with Löwdin's projections of the states", "program": "our DFT code", "known_error": "In our tests on 61 crystals, our DFT code and VASP agreed within 0.05 eV on a centre and 1 point on a share nine times in ten, but another choice of orbitals often changes a share by 10 to 60% of itself, and typically moves a centre by 0.1 eV, or by 0.3 for an early metal's d and 0.7 for a metal's p."}, "notes": ["Our DFT code projects the states on free atoms' orbitals, made orthogonal by Löwdin's method, and our own script averages over energy, so counts and shares are approximate.", "A shell's centre is the mean energy of the middle 80% of its filled states, over all its element's atoms, and its marks are the means around their 10% and 90% points. Its count includes its share of the bonds, so a formally empty shell has one too.", "Energies are from the Fermi level, and states are counted down to −17 eV. A shell may have gaps between its marks, so its centre is a mean and needn't be a level. Weight in a distant band can pull a mark far out, and the centre too.", "Densities of states are of both spins, and are converged to about 5%, except beside narrow peaks and in dips. Those at the Fermi level are averaged over about 0.1 eV, so beside a steep edge they take in its tail.", "The rest of the states lies in shells that aren't named, such as most elements' outer s, or in no orbital, as between the atoms. Most metals' empty p shells aren't projected on, so their neighbours' counts and shares take in part of that weight."], "values": {"filled_shells": {"Ga 4s": {"electrons_per_atom": 1.2, "centre_eV": -5.49, "lower_mark_eV": -10.3, "upper_mark_eV": -1.0}, "Ga 4p": {"electrons_per_atom": 2.0, "centre_eV": -4.39, "lower_mark_eV": -9.3, "upper_mark_eV": -0.8}, "Al 3p": {"electrons_per_atom": 1.8, "centre_eV": -4.91, "lower_mark_eV": -9.8, "upper_mark_eV": -0.9}}, "states_at_the_fermi_level_per_eV_per_atom": 0.37, "mean_states_per_eV_per_atom_in_ranges_from_the_fermi_level": {"−1.5 to 0 eV": 0.34, "−0.3 to 0 eV": 0.35, "0 to 0.3 eV": 0.37, "0 to 1.5 eV": 0.38}, "shares_at_the_fermi_level_percent": {"Ga 4p": 44, "Ga 4s": 20, "Al 3p": 19, "the rest": 16}, "states_at_the_fermi_level_per_eV_per_atom_of_its_element": {"Ga 4s": 0.12, "Ga 4p": 0.26, "Al 3p": 0.22}}, "structure": {"cell": {"a": 12.589, "c": 7.082}, "sites": [["Mg", "3a", 0, 0, 0], ["Ga", "18f", 0.0134, 0.1413, 0.6636], ["Ga", "18f", 0.0652, 0.5611, 0.6697], ["Al", "18f", 0.0332, 0.2788, 0.3285]], "relaxed_in": "r²SCAN", "starting_structure": "a calculated one from the Alexandria database"}, "ground_state": {"method": "r²SCAN", "program": "our DFT code", "energy_above_hull_meV_per_atom": 106, "magnetic_order": "none"}, "notes_on_the_results": {"notes": ["Within 1.5 eV of the Fermi level the density of states, per eV and atom and averaged over about 0.1 eV, is highest (0.42) at the upper end of that range. Within 1.5 eV of the Fermi level it is lowest (0.31) at −0.65 eV."]}, "run_times": {"this_property": ["Our DFT code, r²SCAN single point with density of states (19 atoms, 6×6×6 k-mesh, 11×11×11 k-mesh for the density of states): 50 s on 16 vCPUs (AMD EPYC)."]}}